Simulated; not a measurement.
{"formula": "Ba2MnUTe6", "space_group": "I4/m", "property": "magnetic ground state among collinear orders", "method": {"name": "r²SCAN+rVV10", "program": "dft", "known_error": "On compounds of Ce, Yb and the actinides in our tests, it told rightly whether a magnet has a net moment or is an antiferromagnet in 29 of 41, and gave moments to 30 of 43 that have no magnetic order. Its competing phases and elements may have used any of our builds. Put on one zero, their energies agreed within 0.13 meV per atom in nine of ten, but about one magnetic run in fifty ended in another state."}, "notes": ["The moments are spins alone, and a site's is that within a sphere whose radius is about 0.4 of its atom's shortest bond.", "A label such as Te1 counts that element's sites, in the structure's order.", "The values with spin–orbit coupling rest on a further run, with no atom moved and the spins started along c. All the others leave it out. A small change in an actinide's spin doesn't show that the coupling matters little.", "Moments that are too large can reverse the polarisation's sign, as they do in iron.", "A partly filled 5f shell has several states in r²SCAN, and a calculation can end in one that is up to 0.1 eV per atom above the lowest, with another gap and another ranking of the magnetic orders. In our tests, r²SCAN's volumes for metals with moments on uranium ran from 4% too small to 7% too large.", "The moments on uranium are the spins alone, without the orbital moment, which opposes the spin and is usually as large or larger. The real moments on uranium, and their order, may be quite different, and in many such metals they vanish.", "In our tests, without rVV10, r²SCAN made most magnetic metals' net moments too large, a few by over half. A weak moment can be several times too large, and even a large one may not be real."], "caution": "Some of these results are doubtful; see the notes after them.", "structure": {"cell": {"a": 7.571, "c": 12.148}, "sites": [["Ba", "4d", 0, 0.5, 0.25], ["Mn", "2a", 0, 0, 0], ["U", "2b", 0, 0, 0.5], ["Te", "4e", 0, 0, 0.2526], ["Te", "8h", 0.1559, 0.32, 0]], "relaxed_in": "r²SCAN+rVV10", "starting_structure": "a calculated one from the Alexandria database"}, "values": {"magnetic_order": "ferromagnetic", "kind_of_order_is_decided_in_this_method": true, "net_moment_μB_per_formula_unit": 5.24, "magnetisation_T": 0.18, "site_moments_μB": {"Mn": 4.0, "U": 1.83, "Te1": -0.06, "Te2": -0.12}, "spin_polarisation_at_fermi_level_percent": -35, "with_spin_orbit": {"sizes_of_spin_moments_μB": {"Mn": 4.0, "U": 1.65}, "net_spin_moment_μB_per_formula_unit": 5.14}, "without_it_on_the_same_k_points": {"sizes_of_spin_moments_μB": {"Mn": 3.99, "U": 1.82}, "net_spin_moment_μB_per_formula_unit": 5.17}, "list_of_orders": [{"order": "parallel spins", "energy_meV_per_magnetic_atom": 0}, {"order": "spins opposed in half of the Mn–U pairs at 5.35 Å and none at 6.07 Å", "energy_meV_per_magnetic_atom": 9.7}, {"order": "spins opposed in none of the Mn–U pairs at 5.35 Å and half at 6.07 Å", "energy_meV_per_magnetic_atom": 23}, {"order": "spins opposed in all of the Mn–U pairs at 5.35 Å and none at 6.07 Å", "energy_meV_per_magnetic_atom": 26}, {"order": "Mn opposed to U (spins opposed in all of the Mn–U pairs at 5.35 Å and all at 6.07 Å) (1.4 μB on U)", "energy_meV_per_magnetic_atom": 91}]}, "ground_state": {"method": "r²SCAN+rVV10", "program": "dft", "energy_above_hull_meV_per_atom": 108}, "notes_on_the_results": {"notes": ["By their coarse meshes of k-points, the list's energies can be several meV off.", "The polarisation is averaged over about 0.1 eV, and is negative since it favours the minority spin.", "The pairs that Te bridges at over 140° are Mn–Te–U at 5.35 Å (144°) and 6.07 Å (180°).", "This is the lowest state found from eight collinear starts. The list's distances and energies, per Mn or U atom, are from rougher runs with fewer k-points, on the structure relaxed from parallel spins. With the two compared states relaxed and with the full k-points, the best other state lies 7.8 meV per Mn or U atom higher. The list leaves out further states, from +39 up.", "It isn't a half-metal: the minority spin has a gap of 1.42 eV, but the Fermi level lies 0.09 eV below it. DFT can miss strong correlation in the 5f bands of uranium, so the real states at the Fermi level may be quite different.", "Spin–orbit coupling takes the ground state's density of states at the Fermi level from 0.21 to 0.16 per eV per atom."]}}